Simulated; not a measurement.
{"defect": "a vacancy of O", "passivant": "N", "place": "0.1 Å into the amorphous Al₂O₃ from interface 1, amorphous ZrO₂ under amorphous Al₂O₃", "stack": "amorphous ZrO₂ on amorphous Al₂O₃", "series": ["the passivants of one O vacancy (at O247, a vacancy of O) in a stack of amorphous ZrO₂ on amorphous Al₂O₃, by the passivant"], "model": "The clean cell has 250 atoms and is 11.0 × 11.0 Å in the plane. It repeats 12 Å of amorphous ZrO₂ and 11 Å of amorphous Al₂O₃, with no vacuum. The periodic stack has 12 Å of amorphous ZrO₂ and 11 Å of amorphous Al₂O₃, with two abrupt interfaces and no hydrogen. Both glasses were melted and quenched together, with walls to keep their cations from mixing, on the learned potential NEP89, and then annealed on the learned potential PET-MAD, while a restraint kept the layers from polarising along the normal. This one was chosen from 8 that r²SCAN relaxed, by their energies, gaps, built-in fields and odd coordinations. It was made with Hf, of which Zr then replaced all. r²SCAN aged it by keeping whichever of 294 local disturbances lowered it, and relaxed its atoms and its period at a fixed area. The glass rearranged a little on that replacement, with atoms moving by up to 1.3 Å. It is one model of many possible local structures.", "method": "Plane-wave PAW DFT in our DFT code, with waves that fade out about a cutoff of 510 eV and end at 561, the one k-point (¼, ¼, ¼) and 0.01 eV of Gaussian smearing. The meta-GGA r²SCAN and the screened hybrid HSE06 each relaxed all the atoms, at a fixed lattice. The learned potential PET-MAD, which knows no charge, relaxed 50 starts of the bare defect and 48 with the passivant, and proposed their forms. Rough neutral single points, and then the relaxed states' orbitals, suggested which charges could be stable with the Fermi level between about -0.2 and 5.4 eV on HSE06's scale below. No charge past ±4 was tried, nor past ±2 in a cell that differs from the clean one only by an O atom or an added H. This case is an exception, as its search went on to +5. r²SCAN relaxed the likeliest forms, and any that were built by rule, with the charge +2, +1, 0 or −1 when bare and +5, +4, +3, +2, +1, 0, −1, −2 or −3 with the passivant. In each charge that the bare defect or the passivated one held, it also relaxed any new form among the lowest two that another learned potential found from those forms and 32 or more distortions. For the bare and the passivated defect that search had two rounds, whose starts and forms are counted together, repeats included. The second had more and other distortions, and handed up to twice as many forms to r²SCAN. In the end, in the model of the images, one Gaussian and its dipole were replaced, unless that gave a lower energy, by three Gaussian charges of either sign, at the defect's centre and 4 Å above and below it, which add up to its own and are fitted to the far atoms' potential. The forms were then ranked again. HSE06 relaxed the lowest of them, and further starts. Each charge's lowest state was then solved again with a free spin and a search for lower electronic states. A charge counts only if it stays at the defect, and its periodic images are removed by this study's own solution of Komsa and Pasquarello's model for layered dielectrics. The single points are only of the charges that HSE06 holds. So small a cell can't show a shallow level. A layer's band edges are calculated apart, in the same functional on a k-mesh, and lined up by the potential at its inner atoms. They are the bulk material's, and lack a thin layer's confinement, though a monolayer's are those of the lone sheet. A crystal's have r²SCAN's shift from spin–orbit coupling, which nothing else has, and a glass's lie in the tails of its bands. No energy has vibrations or temperature.", "known_errors": "Against 10 measured activation energies of H₂'s reaction with dangling bonds and of the H's loss, with zero-point terms, HSE06 was 0.35 eV off on average (16% of their size). That missed our marks, but beat predicting no change between like cases. The others' mean misses were: HISS 0.36 eV (17%), r²SCAN 0.39 eV (18%). At the Si and Ge of a channel, its barriers counted from H₂ in the gas were on average 0.33 eV too low (21%), and its energies to free an H atom 0.48 eV too high (18%). Some of the measured barriers count from H₂ dissolved in the oxide, which could move that first error by 0.1 eV (6%) either way. Those are all in Si, SiGe, SiC or SiO₂, and no other material's, passivant's or step's energy was checked. r²SCAN's anharmonic X–H stretches were on average 2.6% from 12 measured ones, some of them on free surfaces. That failed our check, as it did no better between like cases than predicting no change. Against 10 measured levels of dangling bonds at Si and SiC under SiO₂, HSE06 was 0.58 eV off on average (28% of the gap). That failed our check, as it did no better between like cases than predicting no change. On Si its +1/0 levels were on average 0.31 eV too low (28%), and its 0/−1 levels 0.13 eV too high (12%). On SiC those of a C adatom over a second-layer C, which may not be the measured centre, were 2.01 eV too high (62%). Against 46 measured levels of main-group defects in bulk crystals, placed in the middle of such stacks' channels, HSE06 gave a value for 43, and was 0.13 eV off on average (7% of the gap). That missed our marks, but beat predicting no change between like cases. Against 24 measured levels of transition metals placed likewise, HSE06 was 0.18 eV off on average (13% of the gap). That passed our check. Against 9 measured levels in insulators, which are less surely assigned, HSE06 gave a value for 7, and was 0.54 eV off on average (8% of the insulator's calculated gap), mostly too low. That missed our marks, but beat predicting no change between like cases. Against 36 measured valence offsets at insulators, HSE06 was 0.73 eV off on average (36% of their size), mostly too low. That missed our marks, but beat predicting no change between like cases. HSE06's isotropic hyperfine couplings were a median of 22% from 9 measured ones. That missed our marks, but beat predicting no change between like cases. A 4×4 k-mesh moved r²SCAN's formation energies of seven defects by up to 0.03 eV (about 1%) in a stack on Si that is 12 Å wide, and a Si vacancy's by 0.18 eV (about 5%) in one of 11 Å. The search for forms had one round unless the method says two, and it can miss a lower one, above all in a glass. After one round, a harder search put some charge over 0.1 eV lower in r²SCAN in 18 of 70 random defects, by 0.55 eV on average (19% of those formation energies) and up to 1.3. After two, a third round did so in 8 of 50 others, by 0.47 eV on average (23% of those formation energies) and up to 1.0. A state with fewer than two unpaired electrons had our DFT code's light search for lower electronic states, and its standard one lowered none of 180 such states. In 139 defects, VASP's r²SCAN levels on the same structures differed by 0.02 eV on average (0.8% of the first layer's HSE06 gap). In 73 cases drawn at random, a wider search from another seed found a passivated form over 0.1 eV lower in r²SCAN for 21, by up to 3.44 eV (74% of its binding energy). In 69 cases, VASP's r²SCAN binding energy on the same structures differed by 0.03 eV on average (0.5%).", "notes": ["In HSE06's charge +5 the passivant has left the vacancy's neighbours, and bonds only to O238 and O88. The stack's own O238 lies within 1.2 Å of the vacant site, so that charge's energies and levels aren't those of an open vacancy.", "Bare: In HSE06 these atoms have left their sites in the clean stack, by up to 2.5 Å: in charge +2, Al134. The energies and levels of such a charge include that rearrangement.", "Bare: No vacancy was annealed. An ionic glass can close up around an ionised one, so charge +2 may reach lower forms, which would raise its levels. In two bulk cells of amorphous IGZO, anneals gained 0.5 to 0.9 eV, though much of that may have been the glass's own ageing.", "Bare: A level within about 1 eV of an edge of amorphous Al₂O₃ may be that of a carrier which the glass traps by itself, beside the defect.", "Bare: At a level outside the gap of amorphous ZrO₂, one of the two charges would in time give its carrier to those bands. It stays at the defect here, since this thin cell's gap is wider or its own atoms hold it.", "With the passivant: In r²SCAN charge +4 lies 0.16 eV lower, by its relaxation alone, once the defect has moved to a site nearby, which isn't counted here.", "With the passivant: In HSE06 these atoms have left their sites in the clean stack, by up to 2.0 Å: in charge +5, O238; in charge +4, N251. The energies and levels of such a charge include that rearrangement.", "With the passivant: In HSE06 the far atoms' potential fits the model of charge +5 poorly, so its correction is less sure.", "With the passivant: A level within about 1 eV of an edge of amorphous Al₂O₃ may be that of a carrier which the glass traps by itself, beside the defect.", "With the passivant: In charge +5 it lies 1.2 Å into the amorphous ZrO₂ from interface 1, amorphous ZrO₂ under amorphous Al₂O₃.", "Bare: In HSE06's charge +2 the atoms that have moved or rebonded reach nearly or right across the cell, so that form may need its own periodic images."], "conventions": "Edges, levels and orbitals count from each functional's own valence edge of amorphous ZrO₂, where that layer comes nearest to the bare defect. A built-in field makes that edge vary with depth, which moves any energy that changes the charge. A binding energy is what it takes to remove the passivant, and a reaction energy is negative where passivation gives energy off. An energy at an edge or at mid-gap has the Fermi level there in amorphous ZrO₂, and each defect in its lowest held charge. Atoms keep their numbers in the clean stack, added ones follow those, and z runs across the layers. Each near atom is at its periodic image nearest the defect, so a bond may cross the cell's edge. An IAO charge is an atom's charge in our DFT code's intrinsic atomic orbitals.", "band_edges_eV": {"HSE06": {"amorphous ZrO₂": {"valence": 0.0, "conduction": 5.06}, "amorphous Al₂O₃": {"valence": -0.05, "conduction": 5.39}}, "HISS": {"amorphous ZrO₂": {"valence": 0.0, "conduction": 5.85}, "amorphous Al₂O₃": {"valence": -0.12, "conduction": 6.39}}, "TASK": {"amorphous ZrO₂": {"valence": 0.0, "conduction": 4.67}, "amorphous Al₂O₃": {"valence": 0.03, "conduction": 6.14}}, "r²SCAN": {"amorphous ZrO₂": {"valence": 0.0, "conduction": 3.99}, "amorphous Al₂O₃": {"valence": 0.04, "conduction": 4.41}}}, "binding_energy_eV": {"against a free N atom": {"with both in charge +2": {"HSE06": 1.97, "HISS": 1.76, "r²SCAN": 2.04}, "with both in charge +1": {"HSE06": 4.76, "HISS": 4.57, "r²SCAN": 4.84}, "with both in charge 0": {"HSE06": 6.27, "HISS": 6.5, "r²SCAN": 6.43}, "with both in charge −1": {"HSE06": 8.61, "HISS": 8.76}, "at the valence edge": {"HSE06": 4.18, "HISS": 5.33, "r²SCAN": 2.16}, "at mid-gap": {"HSE06": 3.45, "HISS": 2.98, "r²SCAN": 4.3}, "at the conduction edge": {"HSE06": 8.61, "HISS": 8.76, "r²SCAN": 8.81}}}, "reaction_energy_at_mid-gap_eV": {"exchanging atoms with N₂ molecules": {"HSE06": 1.46, "HISS": 1.71, "r²SCAN": 0.48}, "from NH₃, giving off 3/2 H₂": {"HSE06": 2.57, "HISS": 2.94, "r²SCAN": 1.47}}, "effect on the gap of amorphous ZrO₂": {"bare, it has a deep level in the gap; with the passivant, it has a deep level in the gap, but in charge +5 the passivant has left the vacancy, though the search didn't reach charge +7, which may be lower": ["HSE06", "HISS"], "bare, it has a deep level in the gap; with the passivant, it has a deep level in the gap, though the search didn't reach charge +7, which may be lower": ["TASK", "r²SCAN"]}, "lowest_held_charges_as_the_Fermi_level_rises_through_that_gap": {"bare": {"HSE06": ["+2", "0", "−1"], "HISS": ["+2", "0", "−1"], "TASK": ["+2", "0", "−1"], "r²SCAN": ["+2", "0"]}, "passivated": {"HSE06": ["+5", "+4", "+2", "+1", "0", "−1"], "HISS": ["+5", "+4", "+2", "0", "−1"], "TASK": ["+3", "+2", "+1", "0", "−1"], "r²SCAN": ["+3", "+2", "0", "−1"]}}, "charge_transition_levels_eV": {"bare": {"+2/+1, which are never the lowest together in HSE06": {"HSE06": 4.67, "HISS": 5.29, "TASK": 4.35, "r²SCAN": 3.88}, "+2/0": {"HSE06": 4.04, "HISS": 4.69, "TASK": 3.6, "r²SCAN": 3.25}, "+1/0, which are never the lowest together in HSE06": {"HSE06": 3.41, "HISS": 4.09, "TASK": 2.85, "r²SCAN": 2.63}, "0/−1": {"HSE06": 4.68, "HISS": 5.3, "TASK": 4.35}, "−1/−2": {"HSE06": 5.25, "HISS": 5.97, "TASK": 4.98}}, "passivated": {"+5/+4": {"HSE06": 0.4, "HISS": 0.71, "TASK": 0.07, "r²SCAN": -0.26}, "+4/+3, which are never the lowest together in HSE06": {"HSE06": 0.97, "HISS": 1.56, "TASK": -0.99, "r²SCAN": -0.07}, "+4/+2": {"HSE06": 0.91, "HISS": 1.43, "TASK": -0.23, "r²SCAN": 0.02}, "+3/+2, which are never the lowest together in HSE06": {"HSE06": 0.84, "HISS": 1.3, "TASK": 0.52, "r²SCAN": 0.12}, "+2/+1": {"HSE06": 1.88, "HISS": 2.48, "TASK": 1.04, "r²SCAN": 1.08}, "+2/0": {"HSE06": 1.89, "HISS": 2.32, "TASK": 1.18, "r²SCAN": 1.06}, "+1/0": {"HSE06": 1.9, "HISS": 2.16, "TASK": 1.32, "r²SCAN": 1.04}, "0/−1": {"HSE06": 2.34, "HISS": 3.04, "TASK": 1.48, "r²SCAN": 1.61}}}, "agreement_of_the_functionals": {"spread_of_the_binding_energy_at_mid-gap": "1.32 eV, or 38% of HSE06's binding energy", "all_give_the_reaction_with_the_elements_one_sign": true}, "bare_at_mid-gap_in_HSE06": [{"charge": "+2", "net_spin_moment_mu_B": 0, "atoms": [{"atom": "Al131", "bonds_angstrom": {"O228": 1.737, "O244": 1.74, "O88": 1.769, "O82": 1.774}, "bond_angles_degrees": [88.9, 94.2, 108.4, 115.3, 118.6, 125.0], "iao_charge": 1.32, "iao_charge_in_the_clean_stack": 1.28}, {"atom": "Al134", "bonds_angstrom": {"O118": 1.827, "O48": 1.829, "O238": 1.852, "O88": 1.891, "O82": 1.908}, "iao_charge": 1.25, "iao_charge_in_the_clean_stack": 1.27}, {"atom": "Zr2", "bonds_angstrom": {"O221": 1.956, "O48": 2.006, "O210": 2.011, "O226": 2.035, "O50": 2.2, "O82": 2.766}, "iao_charge": 1.58, "iao_charge_in_the_clean_stack": 1.62}, {"atom": "Zr12", "bonds_angstrom": {"O53": 2.009, "O104": 2.041, "O93": 2.092, "O64": 2.102, "O210": 2.168, "O54": 2.186}, "iao_charge": 1.55, "iao_charge_in_the_clean_stack": 1.6}, {"atom": "O48", "bonds_angstrom": {"Al134": 1.829, "Zr2": 2.006, "Zr24": 2.143}, "bond_angles_degrees": [102.6, 120.1, 129.2], "iao_charge": -0.82, "iao_charge_in_the_clean_stack": -0.79}, {"atom": "Zr22", "bonds_angstrom": {"O41": 1.941, "O64": 2.0, "O117": 2.012, "O244": 2.03, "O94": 2.404}, "iao_charge": 1.65, "iao_charge_in_the_clean_stack": 1.67}, {"atom": "O82", "bonds_angstrom": {"Al131": 1.774, "Al134": 1.908, "Zr8": 2.167, "Zr2": 2.766}, "bond_angles_degrees": [88.7, 90.6, 91.4, 118.2, 129.1, 133.0], "iao_charge": -0.89, "iao_charge_in_the_clean_stack": -0.86}, {"atom": "O86", "bonds_angstrom": {"Zr25": 2.157, "Zr38": 2.183, "Zr37": 2.348, "Zr3": 2.373}, "bond_angles_degrees": [88.4, 90.3, 91.6, 93.1, 112.4, 156.0], "iao_charge": -0.83, "iao_charge_in_the_clean_stack": -0.86}], "distances_across_the_defect_angstrom": {"Al131–Al134": 2.62, "Al134–Zr2": 3.32, "Al131–Zr2": 4.18}, "new_bonds_angstrom": {"Zr2–O82": 2.77, "Zr15–O245": 2.6, "Zr22–O94": 2.4, "O48–Al134": 1.83, "O82–Al134": 1.91, "O88–Al134": 1.89, "O115–Al168": 1.83, "O118–Al134": 1.83, "Al131–O244": 1.74, "Al162–O191": 1.98}, "broken_bonds_angstrom": {"Zr12–O48": 3.65, "Zr22–O82": 3.73, "O86–Al161": 2.62, "O88–Al124": 2.36, "Al134–O191": 4.6, "Al134–O232": 3.61, "Al134–O242": 3.84, "Al168–O244": 2.95}, "largest_move_of_a_host_atom_angstrom": {"within 5 Å": 2.45, "beyond": 0.78}, "included_correction_for_periodic_images_eV": 0.21}], "passivated_in_HSE06": [{"charge": "+5", "net_spin_moment_mu_B": 0, "atoms": [{"atom": "N251", "bonds_angstrom": {"O238": 1.235, "O88": 1.297}, "bond_angles_degrees": [111.7], "iao_charge": 0.39}, {"atom": "Zr24", "bonds_angstrom": {"O64": 1.997, "O106": 2.033, "O94": 2.055, "O242": 2.084, "O48": 2.089}, "iao_charge": 1.68, "iao_charge_in_the_clean_stack": 1.66}, {"atom": "O238", "bonds_angstrom": {"N251": 1.235, "Al134": 1.96}, "bond_angles_degrees": [128.9], "iao_charge": -0.31, "iao_charge_in_the_clean_stack": -0.8}, {"atom": "Zr29", "bonds_angstrom": {"O85": 2.003, "O118": 2.057, "O237": 2.067, "O106": 2.152, "O47": 2.279, "O66": 2.364}, "iao_charge": 1.64, "iao_charge_in_the_clean_stack": 1.65}, {"atom": "O86", "bonds_angstrom": {"Zr25": 2.165, "Zr38": 2.169, "Zr3": 2.28, "Zr37": 2.465}, "bond_angles_degrees": [89.1, 91.7, 92.9, 94.1, 111.4, 155.6], "iao_charge": -0.82, "iao_charge_in_the_clean_stack": -0.86}, {"atom": "Al161", "bonds_angstrom": {"O236": 1.806, "O101": 1.822, "O49": 1.828, "O173": 1.855, "O189": 1.892}, "iao_charge": 1.22, "iao_charge_in_the_clean_stack": 1.18}, {"atom": "O88", "bonds_angstrom": {"N251": 1.297, "Al131": 1.917, "Zr13": 2.304}, "bond_angles_degrees": [99.0, 117.0, 135.6], "iao_charge": -0.41, "iao_charge_in_the_clean_stack": -0.86}, {"atom": "Al124", "bonds_angstrom": {"O220": 1.737, "O176": 1.793, "O232": 1.886, "O95": 1.986, "O228": 2.052}, "iao_charge": 1.31, "iao_charge_in_the_clean_stack": 1.31}], "new_bonds_angstrom": {"Zr9–O237": 2.5, "Zr22–O53": 2.27, "Zr29–O47": 2.28, "O88–N251": 1.3, "O95–Al124": 1.99, "O115–Al168": 1.82, "Al131–O244": 1.71, "Al134–O228": 1.99, "O238–N251": 1.23}, "broken_bonds_angstrom": {"Zr24–O238": 3.05, "Zr29–O238": 4.1, "O86–Al161": 2.64, "O88–Al124": 3.21, "O96–Al146": 2.87, "Al141–O200": 2.34, "Al147–O183": 2.58, "Al168–O244": 2.82}, "largest_move_of_a_host_atom_angstrom": {"within 5 Å": 1.99, "beyond": 0.75}, "localised_orbitals": [{"eV": 1.63, "spin": "both", "filling": 0.0, "share_on_the_near_atoms": 0.95, "largest_shares": {"N251": 0.5, "O238": 0.22, "O88": 0.12}}], "included_correction_for_periodic_images_eV": 2.01}, {"charge": "+4", "net_spin_moment_mu_B": 1, "atoms": [{"atom": "N251", "bonds_angstrom": {"O238": 1.287, "O88": 1.359, "Al134": 1.955}, "bond_angles_degrees": [105.9, 113.5, 117.7], "iao_charge": 0.1}, {"atom": "O86", "bonds_angstrom": {"Zr25": 2.159, "Zr38": 2.166, "Zr3": 2.302, "Zr37": 2.482}, "bond_angles_degrees": [88.8, 91.4, 92.9, 93.7, 111.6, 155.4], "iao_charge": -0.82, "iao_charge_in_the_clean_stack": -0.86}, {"atom": "Al161", "bonds_angstrom": {"O236": 1.805, "O101": 1.822, "O49": 1.827, "O173": 1.862, "O189": 1.891}, "iao_charge": 1.21, "iao_charge_in_the_clean_stack": 1.18}, {"atom": "O88", "bonds_angstrom": {"N251": 1.359, "Al131": 1.836, "Zr13": 2.357}, "bond_angles_degrees": [100.4, 124.1, 134.9], "iao_charge": -0.48, "iao_charge_in_the_clean_stack": -0.86}, {"atom": "Al124", "bonds_angstrom": {"O220": 1.738, "O176": 1.793, "O232": 1.866, "O95": 2.007, "O228": 2.046}, "iao_charge": 1.31, "iao_charge_in_the_clean_stack": 1.31}, {"atom": "O96", "bonds_angstrom": {"Al162": 1.77, "Al152": 1.878, "Al172": 1.958}, "bond_angles_degrees": [95.6, 106.3, 134.8], "iao_charge": -0.89, "iao_charge_in_the_clean_stack": -0.87}, {"atom": "Al146", "bonds_angstrom": {"O218": 1.804, "O185": 1.812, "O211": 1.829, "O115": 1.841}, "bond_angles_degrees": [91.0, 93.0, 93.7, 99.0, 135.8, 157.2], "iao_charge": 1.38, "iao_charge_in_the_clean_stack": 1.33}, {"atom": "Al134", "bonds_angstrom": {"O191": 1.788, "O232": 1.878, "O242": 1.878, "N251": 1.955, "O228": 1.997}, "iao_charge": 1.27, "iao_charge_in_the_clean_stack": 1.27}], "new_bonds_angstrom": {"Zr9–O237": 2.59, "Zr22–O53": 2.32, "O88–N251": 1.36, "O95–Al124": 2.01, "O115–Al168": 1.83, "Al131–O244": 1.74, "Al134–O228": 2.0, "Al134–N251": 1.95, "O238–N251": 1.29}, "broken_bonds_angstrom": {"O86–Al161": 2.62, "O88–Al124": 3.15, "O96–Al146": 2.49, "Al134–O238": 2.62, "Al147–O183": 2.5, "Al168–O244": 2.94}, "largest_move_of_a_host_atom_angstrom": {"within 5 Å": 0.86, "beyond": 0.72}, "hirshfeld_spins": {"N251": 0.48, "O238": 0.24, "O88": 0.16}, "hyperfine_couplings_MHz": [{"atom": "O238", "isotope": "O-17", "isotropic": -28.2, "principal_values": [-116.5, 14.5, 17.3]}, {"atom": "N251", "isotope": "N-14", "isotropic": 45.6, "principal_values": [11.1, 12.3, 113.4]}, {"atom": "O88", "isotope": "O-17", "isotropic": -19.5, "principal_values": [-77.3, 8.2, 10.5]}, {"atom": "Al134", "isotope": "Al-27", "isotropic": 44.1, "principal_values": [37.9, 38.7, 55.8]}], "localised_orbitals": [{"eV": -0.43, "spin": "up", "filling": 1.0, "share_on_the_near_atoms": 0.93, "largest_shares": {"N251": 0.36, "O238": 0.24, "O88": 0.2}}, {"eV": 2.73, "spin": "down", "filling": 0.0, "share_on_the_near_atoms": 0.93, "largest_shares": {"N251": 0.44, "O238": 0.21, "O88": 0.14}}], "included_correction_for_periodic_images_eV": 1.34}, {"charge": "+3", "net_spin_moment_mu_B": 2, "atoms": [{"atom": "N251", "bonds_angstrom": {"O48": 1.247, "Al134": 2.072}, "bond_angles_degrees": [118.0], "iao_charge": -0.07}, {"atom": "O48", "bonds_angstrom": {"N251": 1.247, "Zr2": 2.22, "Zr24": 2.661}, "bond_angles_degrees": [92.0, 103.3, 121.1], "iao_charge": -0.29, "iao_charge_in_the_clean_stack": -0.79}, {"atom": "Zr12", "bonds_angstrom": {"O53": 1.975, "O104": 2.056, "O93": 2.12, "O64": 2.15, "O54": 2.171, "O210": 2.181}, "iao_charge": 1.56, "iao_charge_in_the_clean_stack": 1.6}, {"atom": "Al168", "bonds_angstrom": {"O196": 1.75, "O78": 1.773, "O190": 1.785, "O115": 1.843}, "bond_angles_degrees": [85.8, 102.6, 107.9, 116.3, 118.5, 123.8], "iao_charge": 1.36, "iao_charge_in_the_clean_stack": 1.36}, {"atom": "O244", "bonds_angstrom": {"Al131": 1.795, "Al132": 1.844, "Zr22": 2.036}, "bond_angles_degrees": [99.5, 120.9, 125.6], "iao_charge": -0.83, "iao_charge_in_the_clean_stack": -0.83}], "new_bonds_angstrom": {"O48–N251": 1.25, "O115–Al168": 1.84, "Al131–O244": 1.79, "Al134–N251": 2.07}, "broken_bonds_angstrom": {"Zr12–O48": 3.83, "Al168–O244": 2.75}, "largest_move_of_a_host_atom_angstrom": {"within 5 Å": 1.44, "beyond": 0.68}, "hirshfeld_spins": {"N251": 1.13, "O48": 0.54}, "hyperfine_couplings_MHz": [{"atom": "O48", "isotope": "O-17", "isotropic": -24.5, "principal_values": [-52.1, -46.5, 25.1]}, {"atom": "N251", "isotope": "N-14", "isotropic": 25.0, "principal_values": [-11.4, 40.1, 46.2]}, {"atom": "Al134", "isotope": "Al-27", "isotropic": 19.8, "principal_values": [15.3, 15.5, 28.6]}, {"atom": "Zr2", "isotope": "Zr-91", "isotropic": 10.9, "principal_values": [5.6, 12.6, 14.4]}], "localised_orbitals": [{"eV": -0.67, "spin": "up", "filling": 1.0, "share_on_the_near_atoms": 0.64, "largest_shares": {"N251": 0.27, "O48": 0.16, "O88": 0.12}}, {"eV": 2.28, "spin": "down", "filling": 0.0, "share_on_the_near_atoms": 0.95, "largest_shares": {"N251": 0.49, "O48": 0.22, "Zr2": 0.08}}, {"eV": 3.36, "spin": "down", "filling": 0.0, "share_on_the_near_atoms": 0.95, "largest_shares": {"N251": 0.54, "O48": 0.24}}], "included_correction_for_periodic_images_eV": 0.6}, {"charge": "+2", "net_spin_moment_mu_B": 1, "atoms": [{"atom": "N251", "bonds_angstrom": {"O48": 1.358, "Al134": 1.975, "Zr2": 2.22}, "bond_angles_degrees": [66.6, 106.3, 159.7], "iao_charge": -0.33}, {"atom": "Zr12", "bonds_angstrom": {"O53": 1.987, "O104": 2.063, "O93": 2.115, "O64": 2.134, "O210": 2.164, "O54": 2.193}, "iao_charge": 1.57, "iao_charge_in_the_clean_stack": 1.6}, {"atom": "O48", "bonds_angstrom": {"N251": 1.358, "Zr2": 2.093, "Zr24": 2.265}, "bond_angles_degrees": [76.8, 115.2, 140.8], "iao_charge": -0.4, "iao_charge_in_the_clean_stack": -0.79}, {"atom": "Al168", "bonds_angstrom": {"O196": 1.748, "O78": 1.777, "O190": 1.781, "O115": 1.851}, "bond_angles_degrees": [85.4, 102.2, 109.0, 116.2, 117.5, 123.7], "iao_charge": 1.36, "iao_charge_in_the_clean_stack": 1.36}, {"atom": "O244", "bonds_angstrom": {"Al131": 1.8, "Al132": 1.851, "Zr22": 2.038}, "bond_angles_degrees": [99.4, 121.2, 122.5], "iao_charge": -0.83, "iao_charge_in_the_clean_stack": -0.83}], "new_bonds_angstrom": {"Zr2–N251": 2.22, "O48–N251": 1.36, "O115–Al168": 1.85, "Al131–O244": 1.8, "Al134–N251": 1.97}, "broken_bonds_angstrom": {"Zr12–O48": 3.53, "Al168–O244": 2.71}, "largest_move_of_a_host_atom_angstrom": {"within 5 Å": 1.2, "beyond": 0.67}, "hirshfeld_spins": {"N251": 0.63, "O48": 0.24}, "hyperfine_couplings_MHz": [{"atom": "O48", "isotope": "O-17", "isotropic": -29.7, "principal_values": [-116.2, 11.7, 15.4]}, {"atom": "N251", "isotope": "N-14", "isotropic": 28.1, "principal_values": [-10.2, -7.9, 102.5]}, {"atom": "Al134", "isotope": "Al-27", "isotropic": -24.8, "principal_values": [-26.7, -25.6, -22.0]}, {"atom": "Zr24", "isotope": "Zr-91", "isotropic": -7.9, "principal_values": [-10.0, -7.0, -6.8]}], "localised_orbitals": [{"eV": -0.25, "spin": "down", "filling": 1.0, "share_on_the_near_atoms": 0.86, "largest_shares": {"N251": 0.4, "O48": 0.17, "O221": 0.12}}, {"eV": -0.07, "spin": "up", "filling": 1.0, "share_on_the_near_atoms": 0.93, "largest_shares": {"N251": 0.51, "O48": 0.29}}, {"eV": 3.62, "spin": "down", "filling": 0.0, "share_on_the_near_atoms": 0.94, "largest_shares": {"N251": 0.55, "O48": 0.2}}], "included_correction_for_periodic_images_eV": 0.28}, {"charge": "+1", "net_spin_moment_mu_B": 0, "atoms": [{"atom": "N251", "bonds_angstrom": {"O48": 1.484, "Al131": 1.891, "Al134": 1.937, "Zr2": 2.215}, "bond_angles_degrees": [64.0, 98.6, 103.9, 113.2, 127.8, 146.9], "iao_charge": -0.65}, {"atom": "Zr12", "bonds_angstrom": {"O53": 1.987, "O104": 2.087, "O64": 2.109, "O93": 2.118, "O210": 2.165, "O54": 2.193}, "iao_charge": 1.57, "iao_charge_in_the_clean_stack": 1.6}, {"atom": "O48", "bonds_angstrom": {"N251": 1.484, "Zr2": 2.056, "Zr24": 2.308}, "bond_angles_degrees": [75.5, 112.4, 128.8], "iao_charge": -0.52, "iao_charge_in_the_clean_stack": -0.79}], "new_bonds_angstrom": {"Zr2–N251": 2.21, "Zr22–O94": 2.82, "O48–N251": 1.48, "O115–Al168": 2.12, "Al131–N251": 1.89, "Al134–N251": 1.94}, "broken_bonds_angstrom": {"Zr12–O48": 3.63}, "largest_move_of_a_host_atom_angstrom": {"within 5 Å": 1.24, "beyond": 0.7}, "localised_orbitals": [{"eV": 0.46, "spin": "both", "filling": 1.0, "share_on_the_near_atoms": 0.94, "largest_shares": {"N251": 0.47, "O48": 0.28}}], "included_correction_for_periodic_images_eV": 0.05}, {"charge": "0", "net_spin_moment_mu_B": 1, "atoms": [{"atom": "N251", "bonds_angstrom": {"Al131": 1.862, "Al134": 1.898, "Zr2": 2.194}, "bond_angles_degrees": [102.2, 119.5, 137.6], "iao_charge": -0.75}, {"atom": "Zr36", "bonds_angstrom": {"O47": 2.034, "O51": 2.06, "O89": 2.065, "O184": 2.117, "O175": 2.121, "O75": 2.26}, "iao_charge": 1.61, "iao_charge_in_the_clean_stack": 1.62}, {"atom": "O237", "bonds_angstrom": {"Zr29": 2.1, "Zr14": 2.242, "Zr9": 2.281}, "bond_angles_degrees": [100.1, 103.7, 138.0], "iao_charge": -0.87, "iao_charge_in_the_clean_stack": -0.89}, {"atom": "O86", "bonds_angstrom": {"Zr25": 2.133, "Zr38": 2.163, "Zr3": 2.331, "Zr37": 2.43}, "bond_angles_degrees": [89.9, 92.0, 93.5, 94.2, 112.4, 153.1], "iao_charge": -0.83, "iao_charge_in_the_clean_stack": -0.86}, {"atom": "Al161", "bonds_angstrom": {"O236": 1.8, "O101": 1.822, "O49": 1.831, "O173": 1.837, "O189": 1.904}, "iao_charge": 1.21, "iao_charge_in_the_clean_stack": 1.18}], "new_bonds_angstrom": {"Zr2–N251": 2.19, "Zr9–O237": 2.28, "Al131–N251": 1.86, "Al134–N251": 1.9}, "broken_bonds_angstrom": {"Zr36–O237": 3.11, "O86–Al161": 2.71}, "largest_move_of_a_host_atom_angstrom": {"within 5 Å": 0.29, "beyond": 0.61}, "hirshfeld_spins": {"N251": 0.75}, "hyperfine_couplings_MHz": [{"atom": "N251", "isotope": "N-14", "isotropic": 23.2, "principal_values": [-16.2, -15.8, 101.8]}, {"atom": "Al134", "isotope": "Al-27", "isotropic": -32.6, "principal_values": [-33.9, -33.3, -30.5]}, {"atom": "Al131", "isotope": "Al-27", "isotropic": -27.9, "principal_values": [-30.0, -28.9, -24.7]}, {"atom": "O238", "isotope": "O-17", "isotropic": -14.9, "principal_values": [-27.9, -8.4, -8.3]}], "localised_orbitals": [{"eV": 3.53, "spin": "down", "filling": 0.0, "share_on_the_near_atoms": 0.94, "largest_shares": {"N251": 0.66}}], "included_correction_for_periodic_images_eV": 0.0}, {"charge": "−1", "net_spin_moment_mu_B": 0, "atoms": [{"atom": "N251", "bonds_angstrom": {"Al131": 1.796, "Al134": 1.84, "Zr2": 1.965}, "bond_angles_degrees": [101.8, 118.3, 139.8], "iao_charge": -1.03}], "new_bonds_angstrom": {"Zr2–N251": 1.96, "Al131–N251": 1.8, "Al134–N251": 1.84}, "largest_move_of_a_host_atom_angstrom": {"within 5 Å": 0.21, "beyond": 0.13}, "localised_orbitals": [{"eV": 0.12, "spin": "both", "filling": 1.0, "share_on_the_near_atoms": 0.69, "largest_shares": {"N251": 0.26, "O116": 0.12, "O228": 0.06, "O242": 0.06}}, {"eV": 1.25, "spin": "both", "filling": 1.0, "share_on_the_near_atoms": 0.94, "largest_shares": {"N251": 0.65}}], "included_correction_for_periodic_images_eV": 0.07, "near_atoms_angstrom": {"N251": [0.05, 0.03, -0.07], "Al131": [0.41, -1.72, 0.02], "Al134": [1.45, 0.76, 0.88], "Zr2": [-1.52, 0.61, -1.12], "O228": [0.5, -2.01, 1.79], "O238": [2.42, 1.3, -0.61], "O242": [0.91, 2.54, 0.95], "O191": [0.65, 0.75, 2.7], "O82": [-0.51, -2.6, -1.16], "O48": [-0.37, 1.94, -2.14], "O221": [-2.94, -0.65, -0.06], "O88": [2.14, -2.17, -0.1], "O116": [-1.75, -0.75, 2.43], "Al152": [-1.22, 0.92, 2.93], "O232": [2.99, -0.3, 1.46], "Zr24": [1.13, 2.97, -1.04], "O226": [-2.05, -0.58, -2.79]}}], "higher_forms_with_the_passivant": {"charge +4": {"HSE06": [{"eV_higher": 0.5, "net_spin_moment_mu_B": 1, "new_bonds_angstrom": {"Zr22–O53": 2.5, "Zr29–N251": 2.25, "O115–Al168": 1.84, "O118–N251": 1.33, "Al131–O244": 1.81, "Al134–O228": 2.03, "O238–N251": 1.33}, "broken_bonds_angstrom": {"Zr7–O52": 3.14, "Zr24–O238": 3.33, "Zr29–O238": 3.53, "O86–Al161": 2.7, "Al168–O244": 2.8}}], "r²SCAN": [{"eV_higher": 0.37, "net_spin_moment_mu_B": 1, "new_bonds_angstrom": {"Zr2–O238": 2.37, "Zr22–O53": 2.32, "Zr29–O47": 2.32, "O88–N251": 1.48, "O95–Al124": 2.04, "O115–Al168": 1.84, "Al131–O244": 1.73, "Al134–O228": 2.03, "Al134–N251": 1.97, "O238–N251": 1.26}, "broken_bonds_angstrom": {"Zr24–O238": 3.37, "Zr29–O238": 4.17, "O88–Al124": 3.12, "O96–Al146": 2.78, "Al134–O238": 2.87, "Al168–O244": 2.85}}, {"eV_higher": 0.42, "net_spin_moment_mu_B": 1, "new_bonds_angstrom": {"Zr22–O53": 2.52, "Zr29–N251": 2.27, "O115–Al168": 1.84, "O118–N251": 1.34, "Al131–O244": 1.82, "Al134–O228": 2.03, "O238–N251": 1.35}, "broken_bonds_angstrom": {"Zr7–O52": 3.1, "Zr24–O238": 3.31, "Zr29–O238": 3.57, "O86–Al161": 2.63, "Al168–O244": 2.79}}]}, "charge +3": {"HSE06": [{"eV_higher": 0.19, "net_spin_moment_mu_B": 0, "new_bonds_angstrom": {"O48–N251": 1.23, "O115–Al168": 1.84, "Al131–O244": 1.78, "Al134–N251": 2.09}, "broken_bonds_angstrom": {"Zr12–O48": 3.59, "Al168–O244": 2.72}}], "r²SCAN": [{"eV_higher": 0.23, "net_spin_moment_mu_B": 0, "new_bonds_angstrom": {"Zr2–O104": 2.8, "Zr12–O117": 2.66, "Zr19–O215": 2.43, "Zr22–O94": 2.65, "Zr33–O53": 2.7, "Zr40–O111": 2.57, "O48–N251": 1.25, "O115–Al168": 1.87, "Al131–O244": 1.87, "Al131–N251": 2.05, "Al134–N251": 1.99}, "broken_bonds_angstrom": {"Zr12–O48": 4.37, "Zr20–O194": 2.83, "Zr24–O48": 3.06, "Al168–O244": 2.64}}, {"eV_higher": 0.34, "net_spin_moment_mu_B": 2, "new_bonds_angstrom": {"Zr12–O117": 2.8, "Zr22–O94": 2.79, "O48–N251": 1.26, "O88–Al134": 1.8, "O95–Al124": 2.07, "O115–Al168": 1.84, "Al131–O244": 1.75, "Al134–O228": 2.12, "Al134–N251": 2.02, "Al162–O191": 2.03}, "broken_bonds_angstrom": {"Zr12–O48": 3.67, "O88–Al124": 2.84, "Al134–O191": 3.2, "Al134–O242": 3.25, "Al168–O244": 2.63}}, {"eV_higher": 0.9, "net_spin_moment_mu_B": 2, "new_bonds_angstrom": {"Zr2–N251": 2.82, "Zr22–O53": 2.43, "O115–Al168": 1.85, "Al131–O244": 1.79, "Al134–O228": 2.02, "Al134–N251": 2.0, "O238–N251": 1.25}, "broken_bonds_angstrom": {"Al134–O238": 2.47, "Al168–O244": 2.77}}, {"eV_higher": 1.0, "net_spin_moment_mu_B": 2, "new_bonds_angstrom": {"O48–Al134": 1.87, "O88–Al134": 1.81, "O115–Al168": 1.85, "Al131–O244": 1.76, "Al134–N251": 1.96, "O191–N251": 1.29}, "broken_bonds_angstrom": {"Zr12–O48": 4.22, "O88–Al124": 2.68, "Al134–O191": 3.2, "Al134–O242": 3.3, "Al168–O244": 2.76}}, {"eV_higher": 1.13, "net_spin_moment_mu_B": 2, "new_bonds_angstrom": {"Zr22–O53": 2.34, "O88–N251": 1.28, "O115–Al168": 1.85, "Al131–O244": 1.73, "Al134–N251": 2.08}, "broken_bonds_angstrom": {"O88–Al124": 2.84, "Al168–O244": 2.83}}, {"eV_higher": 1.68, "net_spin_moment_mu_B": 0, "new_bonds_angstrom": {"Zr9–O237": 2.36, "Zr22–O53": 2.34, "O88–N251": 1.51, "O95–Al124": 2.14, "O115–Al168": 1.86, "Al131–O244": 1.73, "Al131–N251": 1.88, "Al134–N251": 1.94, "O228–N251": 1.57}, "broken_bonds_angstrom": {"Zr36–O237": 2.91, "Al168–O244": 2.66}}]}, "charge +2": {"r²SCAN": [{"eV_higher": 0.3, "net_spin_moment_mu_B": 1, "new_bonds_angstrom": {"Zr22–O94": 2.7, "O48–N251": 1.36, "O115–Al168": 2.1, "Al131–N251": 1.97, "Al134–N251": 1.98}, "broken_bonds_angstrom": {"Zr12–O48": 3.72}}, {"eV_higher": 0.58, "net_spin_moment_mu_B": 1, "new_bonds_angstrom": {"Zr2–N251": 2.25, "Zr12–O117": 2.74, "Zr22–O94": 2.57, "O48–Al131": 2.02, "O48–N251": 1.35, "O115–Al168": 1.88, "Al131–O244": 1.92, "Al134–N251": 1.94}, "broken_bonds_angstrom": {"Zr12–O48": 5.07, "Zr24–O48": 3.96, "Al168–O244": 2.55}}, {"eV_higher": 1.22, "net_spin_moment_mu_B": 1, "new_bonds_angstrom": {"Zr2–N251": 2.4, "Zr9–O237": 2.44, "Zr22–O53": 2.54, "O115–Al168": 1.86, "Al131–O244": 1.8, "Al134–N251": 1.88, "O238–N251": 1.41}, "broken_bonds_angstrom": {"Zr36–O237": 2.89, "O86–Al161": 2.59, "Al168–O244": 2.77}}, {"eV_higher": 1.58, "net_spin_moment_mu_B": 1, "new_bonds_angstrom": {"Zr22–O53": 2.49, "O88–N251": 1.45, "O115–Al168": 1.85, "Al131–O244": 1.8, "Al131–N251": 1.93, "Al134–N251": 1.92}, "broken_bonds_angstrom": {"O88–Al124": 2.47, "Al168–O244": 2.9}}, {"eV_higher": 1.93, "net_spin_moment_mu_B": 1, "new_bonds_angstrom": {"Zr22–O53": 2.3, "Al131–O244": 1.85, "Al131–N251": 1.92, "Al134–N251": 1.93, "O228–N251": 1.51}}]}, "charge +1": {"r²SCAN": [{"eV_higher": 0.09, "net_spin_moment_mu_B": 0, "new_bonds_angstrom": {"Zr2–N251": 2.22, "Zr9–O237": 2.4, "Zr22–O94": 2.8, "O48–N251": 1.52, "Al131–N251": 1.9, "Al134–N251": 1.94}, "broken_bonds_angstrom": {"Zr12–O48": 3.64, "Zr36–O237": 2.89, "O86–Al161": 2.62}}, {"eV_higher": 0.47, "net_spin_moment_mu_B": 0, "new_bonds_angstrom": {"Zr2–N251": 2.33, "Zr9–O237": 2.35, "Al131–N251": 1.89, "Al134–N251": 1.88, "O238–N251": 1.56}, "broken_bonds_angstrom": {"Zr36–O237": 3.07, "O86–Al161": 2.64}}, {"eV_higher": 1.65, "net_spin_moment_mu_B": 0, "new_bonds_angstrom": {"Zr2–N251": 2.68, "Zr22–O53": 2.38, "Al131–O244": 2.02, "Al131–N251": 1.89, "Al134–N251": 1.88, "O228–N251": 1.75}}, {"eV_higher": 2.08, "net_spin_moment_mu_B": 0, "new_bonds_angstrom": {"Zr2–N251": 2.46, "O88–N251": 1.68, "O115–Al168": 1.86, "Al131–O244": 1.88, "Al131–N251": 1.91, "Al134–N251": 1.88}, "broken_bonds_angstrom": {"O88–Al124": 2.92, "Al168–O244": 2.9}}, {"eV_higher": 2.37, "net_spin_moment_mu_B": 0, "new_bonds_angstrom": {"Zr2–N251": 2.21, "O115–Al126": 2.17, "O116–Al131": 1.93, "Al131–O221": 1.98, "Al131–N251": 1.85, "Al134–N251": 1.88}, "broken_bonds_angstrom": {"Zr40–O50": 3.15, "O88–Al131": 3.36, "O116–Al123": 2.35}}]}, "charge 0": {"r²SCAN": [{"eV_higher": 0.5, "net_spin_moment_mu_B": 1, "new_bonds_angstrom": {"Zr2–N251": 2.18, "O88–Al158": 1.95, "O115–Al126": 2.14, "O116–Al131": 1.89, "Al123–O245": 2.21, "Al128–O195": 2.12, "Al131–O221": 2.04, "Al131–N251": 1.84, "Al133–O232": 1.95, "Al134–N251": 1.88}, "broken_bonds_angstrom": {"Zr40–O50": 3.05, "O88–Al131": 3.85, "O116–Al123": 2.56, "Al124–O232": 2.83}}]}, "charge −1": {"r²SCAN": [{"eV_higher": 0.61, "net_spin_moment_mu_B": 0, "new_bonds_angstrom": {"Zr2–N251": 1.99, "O115–Al126": 2.17, "O116–Al131": 1.96, "Al131–O221": 2.04, "Al131–N251": 1.8, "Al134–N251": 1.84}, "broken_bonds_angstrom": {"Zr40–O50": 3.08, "O88–Al131": 3.34, "O116–Al123": 2.34}}, {"eV_higher": 0.72, "net_spin_moment_mu_B": 0, "new_bonds_angstrom": {"Zr2–N251": 2.02, "O88–Al134": 1.82, "O115–Al126": 2.17, "O116–Al131": 1.95, "Al131–O221": 1.99, "Al131–N251": 1.81, "Al134–N251": 1.81, "Al162–O191": 2.01}, "broken_bonds_angstrom": {"Zr40–O50": 3.04, "O88–Al131": 3.19, "O116–Al123": 2.32, "Al134–O191": 3.36, "Al134–O242": 3.32}}, {"eV_higher": 0.77, "net_spin_moment_mu_B": 0, "new_bonds_angstrom": {"Zr2–N251": 2.15, "O115–Al126": 2.12, "O119–Al149": 1.84, "Al131–N251": 1.85, "Al134–N251": 1.92, "Al152–N251": 1.91}, "broken_bonds_angstrom": {"O96–Al152": 2.93, "O119–Al152": 3.02}}, {"eV_higher": 1.04, "net_spin_moment_mu_B": 0, "new_bonds_angstrom": {"Zr2–N251": 1.98, "Zr31–O99": 2.54, "Zr36–O52": 2.34, "O118–Al131": 1.92, "Al131–N251": 1.8, "Al134–N251": 1.85}, "broken_bonds_angstrom": {"Zr7–O52": 3.61, "Zr36–O184": 3.22, "Al131–O228": 2.81}}]}}, "charges_tried_and_not_held_with_the_passivant": {"r²SCAN": {"−2": "an electron lay in the stack's own empty states, wholly or in part", "−3": "an electron lay in the stack's own empty states, wholly or in part"}}, "run_times": ["r²SCAN relaxation in our DFT code, 20 runs (249 to 250 atoms): 46 to 981 s each on 16 vCPUs (AMD EPYC, AMD EPYC 9755, Intel Xeon).", "search of the defect's forms with the learned potential PET-MAD, 4 runs (249 to 250 atoms): 270 to 421 s each on 16 vCPUs (AMD EPYC, Intel Xeon).", "r²SCAN single point with a search for lower states in our DFT code, 4 runs (249 to 250 atoms): 138 to 379 s each on 16 vCPUs (AMD EPYC).", "r²SCAN rough single points on the proposed forms in our DFT code, 6 runs (249 to 250 atoms): 104 to 242 s each on 16 vCPUs (AMD EPYC, AMD EPYC 9755, Intel Xeon).", "relaxations with a learned potential, and not DFT, 19 runs (249 to 250 atoms): 6 to 22 s each on one shared H100.", "r²SCAN relaxation in our DFT code, 68 runs (249 to 250 atoms): 11 to 65 s each on one H100.", "r²SCAN single point with a search for lower states in our DFT code, 9 runs (249 to 250 atoms): 13 to 36 s each on one H100.", "HSE06 relaxation in our DFT code (250 atoms): 357 s on 16 vCPUs (AMD EPYC).", "HSE06 single point with a search for lower states in our DFT code (250 atoms): 613 s on 32 vCPUs (AMD EPYC).", "HSE06 relaxation in our DFT code, 15 runs (249 to 250 atoms): 17 to 56 s each on one H100.", "HSE06 single point with a search for lower states in our DFT code, 12 runs (249 to 250 atoms): 38 to 100 s each on one H100.", "HISS single point with a search for lower states in our DFT code, 6 runs (249 to 250 atoms): 638 to 3,236 s each on 32 vCPUs (AMD EPYC, Intel Xeon).", "TASK single point with a search for lower states in our DFT code, 6 runs (249 to 250 atoms): 159 to 881 s each on 16 vCPUs (AMD EPYC, Intel Xeon).", "HISS single point with a search for lower states in our DFT code, 7 runs (250 atoms): 56 to 123 s each on one H100.", "TASK single point with a search for lower states in our DFT code, 7 runs (250 atoms): 13 to 25 s each on one H100."]}